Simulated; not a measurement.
{"formula": "Be2B", "space_group": "Fm-3m", "property": "a first look at the mean thermal expansion and, from orthorhombic up, each axis's", "method": {"name": "quasi-harmonic phonons in a learned potential, starting from the crystal as relaxed in r²SCAN", "program": "the learned potential PET-OMat", "settings": {"potential": "PET-OMat"}, "run_in": "PET-OMat", "by_quantity": ["bulk modulus: PET-OMat, Reuss's bound at 300 K, on a structure that the potential relaxed and DFT didn't", "Grüneisen parameter, linear thermal expansion: PET-OMat, quasi-harmonic to first order, on a structure that the potential relaxed and DFT didn't, at 300 K", "heat capacity: PET-OMat, quasi-harmonic to first order, at constant pressure, on a structure that the potential relaxed and DFT didn't, at 300 K", "mean linear thermal expansion: PET-OMat, quasi-harmonic to first order, on a structure that the potential relaxed and DFT didn't"], "in_general": "The potential, not DFT, relaxes the crystal, whose phonons are calculated with it pulled and pushed. Grüneisen's relation gives the expansion, at the volume of 0 K. A potential's phonons can change erratically with strain. Which axis expands most is often wrong. The potential gives the forces and stresses. Our own scripts relax the crystal and take its compliance and force constants by finite differences, phonopy interpolates those, and the scripts sum over the modes.", "caveats": ["This first-order formula was chosen here over the full quasi-harmonic one because it matched measured expansions better, and this crystal may have been among those compared."]}, "notes": ["Thermal expansion, quasi-harmonic to first order, in the learned potential PET-OMat, which learned PBE. The potential itself relaxed the crystal, to 8.01 Å³ per atom, and every value here is for that structure, which DFT didn't relax. The phonons are on a dense mesh, with the crystal pulled and pushed a little. It leaves out electrons, spins, defects, melting and other changes of phase, and any anharmonicity beyond the modes' shift with strain."], "structure": {"cell": {"a": 4.571}, "sites": [["Be", "8c", 0.25, 0.25, 0.25], ["B", "4a", 0, 0, 0]], "relaxed_in": "r²SCAN", "starting_structure": "a measured one from the Crystallography Open Database"}, "values": {"mean_linear_thermal_expansion_at_300_K_by_a_learned_potential_in_10⁻⁶/K": 10.4, "mean_linear_thermal_expansion_from_300_to_1000_K_by_a_learned_potential_in_10⁻⁶/K": 14.4, "mean_Grüneisen_parameter_at_300_K_by_a_learned_potential": 1.27, "thermal_pressure_coefficient_at_300_K_by_a_learned_potential_in_MPa/K": 4.2, "Reuss_bulk_modulus_at_300_K_by_a_learned_potential_in_GPa": "133.4 (and 138.1 at 0 K without vibrations)", "heat_capacity_at_constant_pressure_at_300_K_by_a_learned_potential_in_J/(K·mol_of_atoms)": 16.4, "thermal_expansion_along_a_at_300_K_by_a_learned_potential_in_10⁻⁶/K": 10.4, "thermal_expansion_along_b_at_300_K_by_a_learned_potential_in_10⁻⁶/K": 10.4, "thermal_expansion_along_c_at_300_K_by_a_learned_potential_in_10⁻⁶/K": 10.4}, "notes_on_the_results": {"notes": ["At 300 K the mean linear coefficient is 10.4 × 10⁻⁶/K. The mean coefficient is 1.1 at 100 K, 6.4 at 200 K, 12.7 at 400 K, 13.9 at 500 K, 15.2 at 700 K, 15.9 at 1000 K and 16.2 at 1300 K, and averages 14.4 from 300 to 1000 K. The modes and the stiffness are kept as at 0 K, so a real crystal's coefficient usually rises further when hot.", "At 300 K the coefficient is the mean Grüneisen parameter, 1.27, times the heat capacity, 3.30 J/(K cm³), over three times the bulk modulus, 134.2 GPa by Reuss's bound, all at the volume that zero-point motion gives at 0 K. The first two multiply to the thermal pressure coefficient, by which the pressure rises at fixed volume: 4.20 MPa/K.", "The lowest third of the modes, at 350 cm⁻¹ on average and with 77% of their kinetic energy on Be, have a Grüneisen parameter of 1.02, and add 3.4 × 10⁻⁶/K to the mean coefficient. For the middle third (463 cm⁻¹, 89% on Be) those are 1.38 and 3.9, and for the highest (636 cm⁻¹, 66% on B) 1.53 and 3.1.", "Zero-point motion changes the static crystal's volume by +1.82%, and warming to 300 K by a further +0.38%. That takes the bulk modulus from the static crystal's 138.1 GPa to 133.4. The heat capacity at 300 K is 16.2 J/(K·mol of atoms) at constant volume, and 16.4 at constant pressure."]}, "run_times": {"this_calculation": ["The learned potential PET-OMat, relaxation (3 atoms): 9 s on 4 vCPUs (AMD EPYC).", "The learned potential PET-OMat, relaxation, and quasi-harmonic phonons in supercells (3-atom unit cell): 32 s on 4 vCPUs (AMD EPYC).", "Together these used 2.7 vCPU-minutes."]}}